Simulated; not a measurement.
{"formula": "Sr2ZnAl", "space_group": "R3m", "property": "optical response and colour of a metal", "method": {"name": "r²SCAN+rVV10", "program": "dft", "known_error": "In our tests on 21 metals, its reflectance near 633 nm missed the measured one by 4 percentage points in the median, but by 19 to 28 in copper, TiN and AuAl₂, and in an earlier test by 38 in VN."}, "notes": ["The spectrum is that of independent particles, without local fields or spin–orbit coupling. The free electrons' damping isn't calculated, but taken as 0.1 eV. The transitions between bands are smeared by 0.1 eV, and their lifetimes, which would smooth peaks and dips, are left out.", "A reflectance is a flat surface's at normal incidence, and the colour is that of its mirror reflection in daylight. They and ε are means over polarisations. The film is free-standing and has that mean ε, and the sunlight is AM1.5G. The sphere is far smaller than the wavelength, and a value for a range is a mean over photon energy.", "These are the figures of the magnetic order that is given, and can change much with that order. The plasma energy and colour can be far off if the moments are false. Local fields would change ε most for light polarised perpendicular to its layers.", "The lowest plasmon is taken as the first energy at which ε₁ rises through zero with an ε₂ under 2, or under 5 if that zero is sharp. The strongest peak of energy loss can lie far higher. Over 8 eV ε₁ often grazes zero, so the plasmon can be many eV wide, and another zero could have counted. Its energy hasn't been tested against measurement."], "caution": "The crystal's structure or ground state is in some doubt; see the notes after the results.", "values": {"unscreened_plasma_energy_of_free_electrons_eV": 3.52, "least_unscreened_plasma_energy_over_polarisations_eV": 3.4, "polarisation_of_plasmon_and_onset": "none, as they are those of the mean ε", "lowest_plasmon_eV": 9.84, "interband_onset_eV": null, "reflectance_percent": {"450 nm": 50, "550 nm": 60, "633 nm": 66, "650 nm": 66}, "permittivity_at_633_nm": {"ε1": -8.7, "ε2": 8.6}, "interband_ε2": {"0.5 eV": 44, "0.75 eV": 38, "1 eV": 25, "1.25 eV": 15, "1.5 eV": 17, "2 eV": 7.9, "3 eV": 2.6, "5 eV": 3.4}, "plasmonic_quality_−ε1/ε2_at_633_nm": 1.0, "colour_CIELAB": {"L*": 82, "a*": 2, "b*": 10, "C*": 10}, "sunlight_absorbed_by_an_opaque_piece_percent": 38, "daylight_through_a_10_nm_film_percent": 52, "width_of_hyperbolic_range_eV": 0.0, "absorption_of_a_small_sphere_in_water_um2_per_um3": {"400 to 700 nm": 49, "700 to 1350 nm": 8.3}, "mean_interband_ε2_from_800_to_2500_nm": 27}, "structure": {"cell": {"a": 4.49, "c": 24.187}, "sites": [["Sr", "3a", 0, 0, 0], ["Sr", "3a", 0, 0, 0.1783], ["Zn", "3a", 0, 0, 0.4219], ["Al", "3a", 0, 0, 0.7566]], "relaxed_in": "r²SCAN+rVV10", "starting_structure": "a calculated one from the Alexandria database"}, "ground_state": {"method": "r²SCAN+rVV10", "program": "dft", "energy_above_hull_meV_per_atom": 18, "magnetic_order": "ferromagnetic", "kind_of_order_is_decided_in_this_method": false}, "notes_on_the_results": {"notes": ["The free electrons' plasma energy is 3.52 eV (3.4 across c and 3.8 along c). The mean ε₁ first rises through zero at 3.25 eV, but with an ε₂ of 2.6 that is too damped to count as a plasmon. With such a loss a zero counts only if its width is under a fifth of its energy, and this one's width is 0.92 eV. The lowest zero that is sharp, or has little loss, is the plasmon at 9.84 eV.", "Up to 8 eV, the mean ε₂ of the transitions between bands has local peaks of 46 at 0.6 eV and 4.9 at 4.1 eV. It is already over 1 at 0.3 eV, the lowest energy that is looked at, so no onset is given. A clear window, in which it stays under 1 just above the plasmon, is looked for only where the plasmon lies under 5 eV.", "At 633 nm, by axis, ε is −11 + 11i across c and −4.2 + 3.8i along c. Depending on the polarisation, it reflects 69% across c and 59% along c, a contrast of 10 points.", "Between 0.5 and 5 eV, a small sphere of it in water absorbs with its most prominent peak at 2.95 eV, where its cross-section for each volume is 90 μm² per μm³ and ε is −3.0 + 2.5i for the polarisation that absorbs most. The sphere's plasmon needs ε₁ near −3.5 and a small ε₂.", "From 4.78 eV to 5.73 eV, ε₁ is negative for one polarisation and positive for another, and that is the widest of several such stretches. But to count as hyperbolic it has to be larger in size than ε₂ in both, and no such range is 0.05 eV wide. Within that stretch it comes nearest at 5.48 eV, where ε is −1.0 + 2.8i across c and 1.1 + 3.8i along c.", "The remaining notes are on the crystal's structure and ground state.", "The magnetic order is undecided, since no order with opposed spins was tried. DFT often gives a metal weak moments that the real one lacks, so this one's may not be real."]}, "run_times": {"this_property": ["r²SCAN+rVV10 single point with independent-particle optics (4 atoms, 1,728 k-points, 66 bands, k·p interpolation between the k-points, spin-polarised): 80 s on 16 vCPUs (AMD EPYC)."]}}